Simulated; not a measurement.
{"formula": "Hf3Pd4Sb4", "space_group": "I-42m", "property": "effective masses", "method": {"name": "r²SCAN without spin–orbit coupling or phonons, as the bare bands' conductivity masses, averaged over each edge's carriers at 300 K", "program": "The DFT code and BoltzTraP2 26.3.1", "known_error": "In our tests against HSE06 with spin–orbit coupling, r²SCAN's mean masses were 8% off for the electrons of 12 semiconductors and 13% off for the holes of nine, which were mostly too light."}, "notes": ["A carrier's mass is the harmonic mean over directions.", "The distance to the next band is the least at one k-point, among the states within 0.1 eV of the edge.", "Spin–orbit coupling splits a degenerate valence top, and can make the holes' density-of-states mass lighter.", "Coordinates of k are in the reciprocal axes of the conventional cell."], "caution": "The crystal's structure or ground state is in some doubt; see the notes after the results.", "values": {"electron_mass_mₑ": 0.39, "electron_masses_by_direction_mₑ": {"in the ab plane": 0.31, "along c": 0.82}, "electron_density_of_states_mass_mₑ": 0.41, "effective_density_of_conduction_states_at_300_K_per_cm3": 6.5e+18, "conduction_bottom_at": "zone-boundary point k = (0, 0, 1)", "distance_to_the_next_conduction_band_eV": 0.1, "hole_mass_mₑ": 0.51, "hole_density_of_states_mass_mₑ": 1.1, "effective_density_of_valence_states_at_300_K_per_cm3": 3e+19, "valence_top_at": "Γ", "distance_to_the_next_valence_band_eV": 0.0}, "structure": {"cell": {"a": 6.326, "c": 12.442}, "sites": [["Hf", "2a", 0, 0, 0], ["Hf", "4d", 0, 0.5, 0.25], ["Pd", "8i", 0.2393, 0.2393, 0.1292], ["Sb", "4c", 0, 0.5, 0], ["Sb", "4e", 0, 0, 0.2608]], "relaxed_in": "r²SCAN", "starting_structure": "a calculated one from the Open Quantum Materials Database"}, "ground_state": {"method": "r²SCAN", "program": "dft", "energy_above_hull_meV_per_atom": 0, "magnetic_order": "none"}, "notes_on_the_results": {"notes": ["Two bands meet at the valence top.", "The remaining notes are on the crystal's structure and ground state.", "Without spin–orbit coupling, a narrow gap in r²SCAN of a compound of Sb, Te, Hg or Tl can be too wide as well as too narrow."]}, "run_times": {"this_property": ["r²SCAN single point with band energies (11 atoms, 5×5×5 k-mesh, bands at 27 k-points): 30 s on 4 vCPUs (AMD EPYC).", "r²SCAN single point with band energies, 5 runs (11 atoms, 5×5×5 k-mesh): from 23 s (bands at 164 k-points) to 41 s (bands at 320 k-points) on 16 vCPUs (AMD EPYC), summing to 2.7 min.", "BoltzTraP2, band interpolation and Boltzmann transport (11 atoms, 7 bands, 646 irreducible k-points): 14 s on 4 vCPUs (AMD EPYC).", "Together these used 46 vCPU-minutes."]}}